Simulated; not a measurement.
{"formula": "LaMg2AuGa", "space_group": "I4mm", "property": "Bader charges", "method": {"name": "r²SCAN, with Bader's analysis of the density", "program": "our DFT code", "known_error": "In our tests on over 100 crystals, our DFT code's and VASP's mean charges of an element differed by 0.01 e in the median, and by about 0.3 e at most, in perchlorates, where our DFT code's match a calculation with all the electrons."}, "notes": ["A Bader charge is not an oxidation state: in a salt it's usually smaller, and in an alloy it also counts how the atoms share the space.", "Our own script averages the atoms' charges, and gives any maximum of the density on a bond between two like atoms of a non-metal or metalloid to those atoms.", "Electrons between the atoms, as in an electride, count as an atom's unless the density has a maximum there.", "The values leave out spin–orbit coupling."], "values": {"mean_charges_e": {"La": 1.51, "Mg": 1.44, "Au": -2.43, "Ga": -1.96}, "mean_basin_volumes_Å3": {"La": 24.8, "Mg": 7.6, "Au": 40.1, "Ga": 35.1}}, "structure": {"cell": {"a": 4.424, "c": 11.771}, "sites": [["La", "2a", 0, 0, 0], ["Mg", "4b", 0, 0.5, 0.2414], ["Au", "2a", 0, 0, 0.3788], ["Ga", "2a", 0, 0, 0.5961]], "relaxed_in": "r²SCAN", "starting_structure": "a calculated one from the Open Quantum Materials Database"}, "ground_state": {"method": "r²SCAN", "program": "our DFT code", "energy_above_hull_meV_per_atom": 35, "magnetic_order": "none"}, "run_times": {"this_property": ["Our DFT code, r²SCAN single point with Bader charges (5 atoms, 864 k-points): 14 s on 4 vCPUs (AMD EPYC)."]}}